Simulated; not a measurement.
{"series": "Capture at the levels of Cu_C in diamond", "what_changes": "the charge", "about": "These values are gathered from the members' own records, and the series may have further members that aren't given here. A pair of members is compared in the methods that have both. The methods disagree on it if two put it in opposite orders, each by more than any stated margin, and it's otherwise too close to tell if one is within that margin. Signs are counted likewise. A percentage is null where the mean size is within the margin. Agreement between methods doesn't show that they're right.", "quantities": [{"quantity": "the level above the valence band, in eV", "methods_and_checks": ["DFT, in supercells of 120 to 224 sites, with the screened hybrid HSE06, r²SCAN with 1/ε∞ of exact exchange (DD-r²SCAN), the middle-range hybrid HISS and plain r²SCAN. Each has its own band edges and its own curves, along the line between the two charges' minima. A small v is a vacancy. HSE06's levels passed their lab check, missing 55 measured ones, mostly in Si, Ge and GaN, by 0.13 eV on average (10% of the gap), while HISS's and r²SCAN's failed it. HSE06's differences within a host missed by 0.14 eV, nearly their own mean size, its only three in oxides were about 0.4 eV too shallow, and no gate oxide or silicon nitride was checked."], "members": [{"member": "(+1/0)", "note": "Its own record has further notes.", "HSE06": 0.83, "DD-r²SCAN": 0.92, "HISS": 0.98, "r²SCAN": 0.54}, {"member": "(0/-1)", "HSE06": 2.7, "DD-r²SCAN": 2.87, "HISS": 3.05, "r²SCAN": 2.28}, {"member": "(-1/-2)", "note": "Its own record has further notes.", "HSE06": 4.0, "DD-r²SCAN": 4.16, "HISS": 4.36, "r²SCAN": 3.56}], "agreement": {"margin": 0.03, "all methods": {"on_each_member's_sign": {"agree": 3, "disagree": 0}, "on_each_pair's_order": {"agree": 3, "disagree": 0}}, "DD-r²SCAN against HSE06": {"on_each_member's_sign": {"agree": 3, "disagree": 0}, "on_each_pair's_order": {"agree": 3, "disagree": 0}, "mean_difference": 0.14, "mean_absolute_difference_as_percent_of_the_mean_size": 5.6, "mean_absolute_difference_in_changes_between_members_as_percent_of_their_mean_size": 2.5}, "HISS against HSE06": {"on_each_member's_sign": {"agree": 3, "disagree": 0}, "on_each_pair's_order": {"agree": 3, "disagree": 0}, "mean_difference": 0.287, "mean_absolute_difference_as_percent_of_the_mean_size": 11.4, "mean_absolute_difference_in_changes_between_members_as_percent_of_their_mean_size": 6.6}, "r²SCAN against HSE06": {"on_each_member's_sign": {"agree": 3, "disagree": 0}, "on_each_pair's_order": {"agree": 3, "disagree": 0}, "mean_difference": -0.383, "mean_absolute_difference_as_percent_of_the_mean_size": 15.3, "mean_absolute_difference_in_changes_between_members_as_percent_of_their_mean_size": 4.7}}}, {"quantity": "the mean of the two charges' relaxation energies, in eV", "methods_and_checks": ["DFT, in supercells of 120 to 224 sites, with the screened hybrid HSE06, r²SCAN with 1/ε∞ of exact exchange (DD-r²SCAN), the middle-range hybrid HISS and plain r²SCAN. Each has its own band edges and its own curves, along the line between the two charges' minima. A small v is a vacancy. These missed their lab check: 20 in HSE06, mostly in GaN, were too large by 0.17 eV on average (53% of their mean), as an offset and not a factor, though changes within a host were good to 28%."], "members": [{"member": "(+1/0)", "note": "Its own record has further notes.", "HSE06": 0.17, "DD-r²SCAN": 0.17, "HISS": 0.19, "r²SCAN": 0.14}, {"member": "(0/-1)", "HSE06": 0.18, "DD-r²SCAN": 0.19, "HISS": 0.18, "r²SCAN": 0.17}, {"member": "(-1/-2)", "note": "Its own record has further notes.", "HSE06": 0.15, "DD-r²SCAN": 0.16, "HISS": 0.16, "r²SCAN": 0.14}], "agreement": {"margin": 0.03, "all methods": {"on_each_member's_sign": {"agree": 3, "disagree": 0}, "on_each_pair's_order": {"agree": 0, "disagree": 0, "too_close_to_tell": 3}}, "DD-r²SCAN against HSE06": {"on_each_member's_sign": {"agree": 3, "disagree": 0}, "on_each_pair's_order": {"agree": 0, "disagree": 0, "too_close_to_tell": 3}, "mean_difference": 0.00667, "mean_absolute_difference_as_percent_of_the_mean_size": 4.0, "mean_absolute_difference_in_changes_between_members_as_percent_of_their_mean_size": null}, "HISS against HSE06": {"on_each_member's_sign": {"agree": 3, "disagree": 0}, "on_each_pair's_order": {"agree": 0, "disagree": 0, "too_close_to_tell": 3}, "mean_difference": 0.01, "mean_absolute_difference_as_percent_of_the_mean_size": 6.0, "mean_absolute_difference_in_changes_between_members_as_percent_of_their_mean_size": null}, "r²SCAN against HSE06": {"on_each_member's_sign": {"agree": 3, "disagree": 0}, "on_each_pair's_order": {"agree": 0, "disagree": 0, "too_close_to_tell": 3}, "mean_difference": -0.0167, "mean_absolute_difference_as_percent_of_the_mean_size": 10.0, "mean_absolute_difference_in_changes_between_members_as_percent_of_their_mean_size": null}}}]}